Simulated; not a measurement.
{"formula": "Ba2Ce2O5", "space_group": "C2/m", "property": "effective masses", "method": {"name": "r²SCAN+U without spin–orbit coupling or phonons, as the bare bands' conductivity masses, averaged over each edge's carriers at 300 K", "program": "The DFT code and BoltzTraP2 26.3.1"}, "notes": ["A carrier's mass is the harmonic mean over directions.", "The distance to the next band is the least at one k-point, among the states within 0.1 eV of the edge.", "The moments are held in their order, which a real crystal may have lost at 300 K. Another order, even of nearly the same energy, can halve or double a heavy mass.", "Values are capped at 50 mₑ. A heavier mass is only rough, and the interpolation's noise can make it far too light.", "These masses can depend strongly on the U, and with the same U two codes differed by a quarter in one of our tests. Real carriers in such a crystal may hop as small polarons, which are left out.", "The remaining notes are on the crystal's structure and ground state.", "In our tests on UO₂, CeO₂ and CeF₃, the gap in r²SCAN+U was about 1 to 3 eV too narrow (against the measured gaps in Chen and Kaltsoyannis, J. Phys. Chem. C 126, 11426, 2022; Lukens et al., Chemical Science, 2023; and Itoh et al., Journal of Luminescence, 2009).", "r²SCAN+U can choose the wrong magnetic order, or give one to a crystal that really has none."], "caution": "Some of these results are doubtful; see the notes after them.", "values": {"electron_mass_mₑ": 0.81, "electron_masses_by_direction_mₑ": {"at 17° from the normal to the bc plane": 0.68, "along b": 0.81, "at 17° from c": 1.0}, "electron_density_of_states_mass_mₑ": 1.3, "effective_density_of_conduction_states_at_300_K_per_cm3": 3.6e+19, "distance_to_the_next_conduction_band_of_its_spin_eV": 0.31, "hole_mass_mₑ": "over 50", "hole_masses_by_direction_mₑ": {"along b": 20, "along c": "over 50", "normal to the bc plane": "over 50"}, "hole_density_of_states_mass_mₑ": 23, "effective_density_of_valence_states_at_300_K_per_cm3": 2.7e+21, "distance_to_the_next_valence_band_of_its_spin_eV": 0.0}, "structure": {"cell": {"a": 12.916, "b": 4.41, "c": 7.367, "beta": 124.52}, "sites": [["Ba", "4i", 0.3701, 0, 0.0149], ["Ce", "4i", 0.1097, 0, 0.4107], ["O", "2a", 0, 0, 0], ["O", "4i", 0.1207, 0, 0.7401], ["O", "4i", 0.3446, 0, 0.63]], "relaxed_in": "r²SCAN+U (U = 1 eV on Ce)", "starting_structure": "a calculated one from the Alexandria database"}, "ground_state": {"method": "r²SCAN+U", "program": "dft", "energy_above_hull_meV_per_atom": 35, "magnetic_order": "antiferromagnetic", "kind_of_order_is_decided_in_this_method": false}, "notes_on_the_results": {"notes": ["Holes: 20.2 mₑ along b, 1100 along c and 2800 normal to the bc plane, with a harmonic mean of 59. Their density-of-states mass, with all bands and valleys, is 22.8 mₑ. At the edge's own wavevector, the next band of its spin lies 0.03 eV lower. Among the states within 0.1 eV of the edge, that vertical distance falls to zero.", "The gap of these bands, 0.67 eV, is well under HSE06's, 2.06, so their edges may be other states than the real ones, or have other shapes.", "The conduction band may be cerium's 4f, which r²SCAN misplaces.", "The magnetic cell is twice as large as the crystal's primitive cell. That folds the bands, so the next band can be the same one, brought from another wavevector.", "The remaining notes are on the crystal's structure and ground state.", "The magnetic order is undecided, since the lowest states are too close to rank with confidence.", "The gap depends on the order: in r²SCAN+U and on the same k-points, another state, with a net moment of 2.0 μB per formula unit, has a gap that is 0.09 eV narrower."], "on_the_method": {"known_error": "We have no test on magnets or on bands as narrow as its holes', whose masses depend strongly on the functional and the U, and whose real carriers often hop as small polarons."}}, "run_times": {"this_property": ["r²SCAN+U single point with band energies, 6 runs (18 atoms, 120 k-points, spin-polarised): from 93 s (bands at 49 k-points) to 3.1 min (bands at 218 k-points) on 16 vCPUs (Intel Xeon), summing to 15 min.", "BoltzTraP2, band interpolation and Boltzmann transport (18 atoms, 8 bands, 570 irreducible k-points): 22 s on 4 vCPUs (AMD EPYC).", "Together these used 3.9 vCPU-hours."]}}